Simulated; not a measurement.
{"film": "amorphous In–Ga oxide (In:Ga = 1:5)", "defect": "one H in an oxygen vacancy", "method": "Plane-wave PAW DFT in VASP 6.6.1, with the potentials In_d, Ga_d_GW, Zn, O and H, at 450 eV, in a periodic amorphous cell of about 72 metal atoms, made self-consistent at the one k-point (¼, ¼, ¼). Each run begins with a rough one in PBEsol, which in a charged cell gives a BRMIX warning, as it starts from neutral atoms. Every run is a single point at a structure that r²SCAN relaxed in our DFT code, in a cell that a learned potential had quenched. A defect's structure is a minimum from a search about one site. It needn't be the lowest there, nor its charge the stable one. The cell has one defect for about 100 O, and a uniform background cancels any charge. Its O are matched to the perfect film's by the least movement, which also names any vacant site, and a distance from the defect is from the nearest of that site and its H. r²SCAN and LAK are meta-GGAs, and HSE06 is a screened hybrid. A hyperfine coupling, as ESR or ENDOR sees it, is between the cell's one unpaired electron and a nucleus, with the atoms at rest, scalar relativity and no spin–orbit coupling. It has an isotropic (Fermi contact) part and a dipolar one, and its principal values include both. The core's polarisation is included for O, and left out for the metals. The nuclear g-factors are 5.586 for ¹H, −0.758 for ¹⁷O, 1.231 for ¹¹⁵In, 1.344 for ⁶⁹Ga and 0.350 for ⁶⁷Zn, from PySCF's table. An atom's spin is that within its own sphere, so the atoms' spins add up to less than one, and H's small sphere holds only about 37% of a neutral H atom's. The spread is the share of the atoms over which the spin lies, by the participation ratio of their spins' sizes. The pattern's standard deviation is that in field of all the ESR lines together, resolved splittings included, from the couplings of all the cell's In, Ga and H, taken as those isotopes, over all directions, at a g of 2 and in a much greater field. It isn't one line's width, and where one nucleus gives most of it, ESR may see separate lines. In, Ga and Zn count as bonded to O within 2.65, 2.35 and 2.5 Å, and to H within 2.45, 2.2 and 2.25, and H to O within 1.3.", "film's_making": "The film is modelled by 8 cubic, periodic and stoichiometric cells of 180 atoms, with no surface and no hydrogen of their own. A learned potential cooled each from a melt, at 10 K/ps from 1,900 to 700 K, at no pressure. r²SCAN relaxed the cells to zero pressure, though a cube keeps a shear stress of about 1 GPa, and aged them: it put a vacancy (neutral, and +2) or a proton at each O, or a hydride beside each metal atom, relaxed, undid that and relaxed again, and kept any form that was over 0.04 eV lower with no O–O or metal–metal bond. A wider search can still find lower ones. A sputtered or ALD film isn't made so, and its structure may differ.", "known_errors": "Such a form is almost never the stable one, and many sites have none. Of about 2,100, 99% lay over the mean of the two neighbouring charges in HSE06, and a neutral H atom by 1.7 to 3.2 eV. In eight small radicals in r²SCAN, each element's largest principal values were on average within 3% of those of PySCF with all electrons. In another, whose spin lies in a p orbital of O, r²SCAN's isotropic part there was 50% too large, and HSE06's 4%. At a Zn with spin in its d shell, the core's term that is left out can exceed the isotropic coupling. In six defects' cells in r²SCAN, four k-points moved the largest isotropic coupling by at most 3%, though in three the gap closed, so a larger cell, which wasn't tried, might not hold the electron so. LAK's and HSE06's values are at r²SCAN's structure, and would differ at their own. No second code has repeated a film.", "lab_check": "Against the largest principal values at ten nuclei, of interstitial Zn in ZnSe, H in CaF₂, muonium in MgO and the radicals ZnH, GaO and InO, HSE06's median miss was 5%, with eight within 30%, which passes our bars of 15% and three quarters. r²SCAN's was 5%, and LAK's 6%. But the only Ga and In among them, in GaO and InO, were 46 and 68% too small in HSE06, 30 and 44% in r²SCAN, and 10 and 12% in LAK. We found no measured coupling of a vacancy, or in a film.", "series": "Hyperfine couplings: single H atoms in oxygen vacancies in amorphous In–Ga oxide (In:Ga = 1:5)", "cell": {"name": "cell 2, site 177", "atoms_with_no_defect": "In12 Ga60 O108", "side_Å": 12.98, "film's_density_g/cm³": 5.5}, "charge": "0", "hydrogen_is": "H on metal", "metals_about_the_vacant_site_in_the_perfect_film": "InGa2", "atoms_within_4_Å_of_the_defect_or_described_below,_by_their_numbers_in_this_cell,_xyz_in_Å": "the vacant site: 0.28 0.25 0.11; H 179: 0.00 0.00 0.00; Ga 65: -1.59 0.16 0.20; In 4: 0.72 1.83 1.64; Ga 27: 2.10 -1.04 0.53; O 89: 0.85 2.68 -0.25; O 171: 2.28 0.37 1.85; O 142: -1.50 1.87 1.27; O 130: 2.86 0.36 -0.68; O 116: -1.82 -0.80 1.99; O 99: 0.95 -2.07 1.66; O 136: -2.42 -1.42 -0.50; O 114: -2.48 1.35 -0.99; O 80: 1.85 -2.13 -1.01; Ga 39: 2.28 2.13 -1.25; Ga 49: -0.57 -1.97 2.64; O 103: -0.09 1.22 3.46; Ga 13: -1.78 -2.77 -1.60; O 139: -0.60 -3.68 -0.43; In 9: -0.36 3.95 -2.87; Ga 59: 1.22 1.09 -3.84; Ga 52: 4.71 2.04 -3.25; In 10: 0.33 -1.80 -4.49; O 104: -0.47 0.26 -4.01; O 148: 0.73 4.47 -4.68", "about_this_form": ["This form is a separate and much higher structure, and not the next lower charge's form with one electron fewer."], "electrons": "one more than O²⁻, OH⁻, H⁻ and H₂ need", "energy_over_the_mean_of_the_two_neighbouring_charges'_forms_in_HSE06_in_dft,_which_is_positive_if_this_form_is_never_the_stable_one_eV": 2.02, "spin's_spread": {"r²SCAN": 0.039, "LAK": 0.039, "HSE06": 0.033}, "atom_with_the_most_spin_in_its_sphere": {"r²SCAN": "In 9", "LAK": "In 9", "HSE06": "In 9"}, "nuclei,_which_are_any_H_and_the_atoms_with_the_most_spin_or_contact_density": [{"nucleus": "¹H of atom 179", "neighbours_(and_how_many_O_each_metal_has)": "Ga at 1.61 Å (4 O); nearest O at 2.71 and 2.81 Å", "spin_in_s,_p_and_d": {"r²SCAN": "0.001 0.000 0.000", "LAK": "0.001 0.000 0.000", "HSE06": "0.001 0.000 0.000"}, "isotropic_coupling_MHz": {"r²SCAN": 3.0, "LAK": 2.7, "HSE06": 2.5}, "principal_values_MHz": {"r²SCAN": [2.1, 2.2, 4.6], "LAK": [1.8, 1.9, 4.3], "HSE06": [1.7, 1.8, 4.2]}}, {"nucleus": "¹¹⁵In of atom 9", "neighbours": "O at 2.16, 2.17, 2.22 and 2.23 Å; nearest metal Ga at 3.14 Å", "from_the_defect_Å": 4.79, "in_the_perfect_film": "O at 2.13, 2.13, 2.18, 2.20, 2.21 and 2.64 Å; nearest metal Ga at 3.04 Å", "moved_from_there_Å": 0.22, "spin_in_s,_p_and_d": {"r²SCAN": "0.121 0.073 0.007", "LAK": "0.125 0.079 0.005", "HSE06": "0.137 0.072 0.009"}, "isotropic_coupling_MHz": {"r²SCAN": 3716, "LAK": 3529, "HSE06": 3884}, "principal_values_MHz": {"r²SCAN": [3640, 3641, 3868], "LAK": [3447, 3448, 3691], "HSE06": [3803, 3804, 4044]}}, {"nucleus": "⁶⁹Ga of atom 59", "neighbours": "O at 1.83, 1.85, 1.89 and 1.97 Å; nearest metal Ga at 2.99 Å", "from_the_defect_Å": 4.15, "in_the_perfect_film": "O at 1.82, 1.83, 1.84 and 1.84 Å; nearest metal In at 2.98 Å", "moved_from_there_Å": 0.38, "spin_in_s,_p_and_d": {"r²SCAN": "0.023 0.030 0.009", "LAK": "0.023 0.028 0.009", "HSE06": "0.022 0.030 0.010"}, "isotropic_coupling_MHz": {"r²SCAN": 447, "LAK": 442, "HSE06": 412}, "principal_values_MHz": {"r²SCAN": [424, 426, 491], "LAK": [418, 419, 490], "HSE06": [389, 391, 455]}}, {"nucleus": "¹⁷O of atom 148", "neighbours_(and_how_many_O_each_metal_has)": "Ga at 1.87 Å (4 O), Ga at 1.89 Å (4 O), In at 2.17 Å (4 O)", "from_the_defect_Å": 6.4, "in_the_perfect_film": "Ga at 1.88 Å (4 O), Ga at 1.90 Å (4 O), In at 2.13 Å (6 O)", "moved_from_there_Å": 0.05, "spin_in_s,_p_and_d": {"r²SCAN": "0.007 0.048 0.000", "LAK": "0.007 0.049 0.000", "HSE06": "0.008 0.046 0.000"}, "isotropic_coupling_MHz": {"r²SCAN": -65.9, "LAK": -65.4, "HSE06": -68.5}, "principal_values_MHz": {"r²SCAN": [-56.4, -56.7, -84.5], "LAK": [-56.3, -56.4, -83.5], "HSE06": [-59.2, -59.2, -87.1]}}, {"nucleus": "¹⁷O of atom 104", "neighbours_(and_how_many_O_each_metal_has)": "Ga at 1.87 Å (5 O), Ga at 1.89 Å (4 O), In at 2.26 Å (6 O)", "from_the_defect_Å": 4.05, "in_the_perfect_film": "Ga at 1.83 Å (4 O), Ga at 1.86 Å (5 O), In at 2.23 Å (6 O)", "moved_from_there_Å": 0.33, "spin_in_s,_p_and_d": {"r²SCAN": "0.006 0.047 0.000", "LAK": "0.006 0.054 0.000", "HSE06": "0.006 0.043 0.000"}, "isotropic_coupling_MHz": {"r²SCAN": -52.7, "LAK": -56.8, "HSE06": -49.8}, "principal_values_MHz": {"r²SCAN": [-43.1, -43.3, -71.6], "LAK": [-46.8, -47.2, -76.4], "HSE06": [-40.8, -40.9, -67.6]}}, {"nucleus": "⁶⁹Ga of atom 52", "neighbours": "O at 1.84, 1.89, 1.91 and 2.02 Å; nearest metal Ga at 3.15 Å", "from_the_defect_Å": 5.85, "in_the_perfect_film": "O at 1.85, 1.88, 1.88 and 1.96 Å; nearest metal Ga at 2.77 Å", "moved_from_there_Å": 0.72, "spin_in_s,_p_and_d": {"r²SCAN": "0.006 0.005 0.001", "LAK": "0.005 0.005 0.001", "HSE06": "0.005 0.005 0.001"}, "isotropic_coupling_MHz": {"r²SCAN": 108, "LAK": 99, "HSE06": 93}, "principal_values_MHz": {"r²SCAN": [104, 104, 116], "LAK": [94, 95, 107], "HSE06": [89, 90, 101]}}, {"nucleus": "¹¹⁵In of atom 10", "neighbours": "O at 2.12, 2.15, 2.16, 2.20, 2.22 and 2.26 Å; nearest metal Ga at 3.09 Å", "from_the_defect_Å": 4.85, "in_the_perfect_film": "O at 2.12, 2.13, 2.14, 2.20, 2.23 and 2.26 Å; nearest metal Ga at 2.98 Å", "moved_from_there_Å": 0.11, "spin_in_s,_p_and_d": {"r²SCAN": "0.003 0.002 0.001", "LAK": "0.003 0.002 0.001", "HSE06": "0.003 0.002 0.001"}, "isotropic_coupling_MHz": {"r²SCAN": 95.3, "LAK": 80.9, "HSE06": 81.2}, "principal_values_MHz": {"r²SCAN": [92.9, 93.2, 99.9], "LAK": [78.2, 78.5, 85.9], "HSE06": [78.9, 79.2, 85.5]}}], "ESR_pattern's_standard_deviation_mT": {"whole": {"r²SCAN": 382.2, "LAK": 362.9, "HSE06": 399.2}, "without_the_nucleus_that_adds_most": {"r²SCAN": 23.0, "LAK": 21.4, "HSE06": 20.4}}, "run_times": ["r²SCAN single point with spin, and hyperfine couplings, in VASP (180 atoms): 2,132 s on 16 vCPUs (AMD EPYC).", "LAK single point with spin, and hyperfine couplings, in VASP (180 atoms): 1,720 s on 16 vCPUs (Intel Xeon).", "HSE06 single point with spin, and hyperfine couplings, in VASP (180 atoms): 4,024 s on 32 vCPUs (Intel Xeon)."]}